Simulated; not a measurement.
{"formula": "Ta2NiSe5", "space_group": "Cmcm", "property": "band gap", "method": {"name": "HSE06, without phonons or spin–orbit coupling, but for the values that name the coupling", "program": "dft", "known_error": "In our tests HSE06 closed several narrow gaps, of up to 0.3 eV, and an optical one of 0.75 eV. A zero can also be false where the real crystal has a lower symmetry."}, "notes": ["The calculation keeps the crystal's symmetry, so it could miss a gap that needs orbitals or charges to order, or atoms to pair."], "caution": "The crystal's structure or ground state is in some doubt; see the notes after the results.", "structure": {"cell": {"a": 3.497, "b": 12.941, "c": 15.649}, "sites": [["Ni", "4c", 0, 0.2035, 0.25], ["Ta", "8f", 0, 0.2777, 0.611], ["Se", "4c", 0, 0.8265, 0.25], ["Se", "8f", 0, 0.0834, 0.1393], ["Se", "8f", 0, 0.3532, 0.0487]], "relaxed_in": "r²SCAN+rVV10", "starting_structure": "a calculated one from the Materials Project"}, "values": {"band_gap_eV": 0.0, "band_gap_with_spin_orbit_eV": 0.0}, "ground_state": {"method": "r²SCAN+rVV10", "program": "dft", "energy_above_hull_meV_per_atom": 0, "band_gap_eV": 0.0, "band_gap_with_spin_orbit_eV": 0.0, "magnetic_order": "none"}, "notes_on_the_results": {"notes": ["The valence and conduction bands overlap, by at least 0.08 eV.", "When HSE06 is made self-consistent with spin–orbit coupling, any gap is still under 0.05 eV.", "The remaining notes are on the crystal's structure and ground state.", "The ground state's bands, in r²SCAN+rVV10, touch or overlap only slightly, and that functional can close a real gap."]}, "run_times": {"this_property": ["HSE06 single point with band energies (16 atoms, 54 k-points, bands at 10 k-points): 4.6 min on 32 vCPUs (AMD EPYC).", "HSE06 single point (16 atoms, 54 k-points): 1.9 min on 32 vCPUs (AMD EPYC).", "HSE06+SOC single point with band energies (16 atoms, 54 k-points, bands at 4 k-points): 6.2 h on 16 vCPUs (AMD EPYC).", "Together these used 102 vCPU-hours."]}}